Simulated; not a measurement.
{"formula": "Ca2PtPuO6", "space_group": "C2/m", "property": "band gap", "method": {"name": "HSE06, without phonons or spin–orbit coupling", "program": "dft", "known_error": "We have no test on such magnets, and in our tests on four magnetic dioxides of actinides HSE06 missed the measured gap by 0.3 eV on average."}, "notes": ["Whether the gap is direct is judged in the zone of the magnetic cell, which is twice as large as the crystal's primitive cell and folds its bands.", "Spin–orbit coupling, which is left out, splits a partly filled f shell, and may change this gap markedly.", "The remaining notes are on the crystal's structure and ground state.", "A partly filled 5f shell has several states in r²SCAN, and a calculation can end in one that is up to 0.1 eV per atom above the lowest, with another gap and another ranking of the magnetic orders.", "r²SCAN puts the filled 5f levels of plutonium too high and the empty ones too low, so the real gap may be much wider than r²SCAN's, as it was by 1.5 to 2 eV in our tests of three dioxides.", "r²SCAN can choose the wrong magnetic order, or give one to a crystal that really has none."], "caution": "The crystal's structure or ground state is in some doubt; see the notes after the results.", "structure": {"cell": {"a": 10.929, "b": 5.576, "c": 5.076, "beta": 114.41}, "sites": [["Ca", "4i", 0.2385, 0, 0.695], ["Pt", "2a", 0, 0, 0], ["Pu", "2d", 0, 0.5, 0.5], ["O", "4i", 0.328, 0, 0.1869], ["O", "8j", 0.0907, 0.2399, 0.3142]], "relaxed_in": "r²SCAN", "starting_structure": "a calculated one from the Alexandria database"}, "values": {"band_gap_eV": 1.59, "gap_type": "indirect", "least_direct_gap_eV": 1.71, "band_gap_with_spin_orbit_eV": null}, "ground_state": {"method": "r²SCAN", "program": "dft", "energy_above_hull_meV_per_atom": 69, "band_gap_eV": 0.68, "band_gap_with_spin_orbit_eV": 0.54, "magnetic_order": "antiferromagnetic", "kind_of_order_is_decided_in_this_method": false}, "notes_on_the_results": {"notes": ["HSE06 with spin–orbit coupling isn't set up here for magnets. The change that the coupling makes in r²SCAN would leave a gap of 1.44 eV, but what it does to this partly filled shell there needn't hold in HSE06.", "The remaining notes are on the crystal's structure and ground state.", "The ground state's moments on plutonium are the spins alone, without the orbital moments that spin–orbit coupling brings. The real moments on plutonium, and their order, may be quite different, or they may vanish.", "The magnetic order is undecided, since the lowest states are too close to rank with confidence.", "The gap depends on the order: in r²SCAN and on the same k-points, another state, with a net moment of 2.0 μB per formula unit, has a gap that is 0.29 eV narrower."]}, "run_times": {"this_property": ["HSE06 single point with band energies, 2 runs (20 atoms, 24 k-points, bands at 5 k-points, spin-polarised): 6.0 to 11 min each on 16 vCPUs (Intel Xeon).", "PBEsol+U single point, 2 runs (20 atoms, 15 k-points, spin-polarised): 19 to 51 s each on 4 vCPUs (Intel Xeon).", "PBEsol+U search for the lowest filling of the orbitals (20 atoms, 15 k-points, spin-polarised, light settings): 3.0 min on 4 vCPUs (Intel Xeon).", "Together these used 4.7 vCPU-hours."]}}